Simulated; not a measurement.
{"formula": "MgZrAg2", "space_group": "Fm-3m", "property": "relaxed structure and formation energy", "method": {"name": "r²SCAN", "program": "dft", "known_error": "On alloys and other crystals with few anions or none in our tests, it missed measured formation enthalpies by 0.05 eV per atom and volumes by 1.5% on average. Its competing phases and elements may have used any of our builds. Put on one zero, their energies agreed within 0.13 meV per atom in nine of ten, but about one magnetic run in fifty ended in another state."}, "notes": ["A learned potential took the relaxation's first steps, and DFT finished it. No distortion of lower symmetry was looked for, except any that an order of spins or orbitals brings, so the crystal may be unstable against one.", "The hull is built from a list of measured and predicted phases of these elements, in the same method. Most of those were relaxed by a learned potential and then loosely by DFT, which in a few left the potential's cell as it was.", "In our tests the cohesive energies of 22 transition metals missed by 0.4 eV per atom on average, and a compound carries its elements' errors in proportion.", "The states at the Fermi level are averaged over about 0.1 eV.", "The formation energy is relative to hcp Mg, ω-Zr (lower in r²SCAN than its usual form) and fcc Ag.", "Our list of phases has no other structure of this formula, so none was compared."], "values": {"formation_energy_eV_per_atom": -0.13, "energy_above_hull_meV_per_atom": 37, "cohesive_energy_eV_per_atom": 3.42, "band_gap_eV": 0.0, "states_at_fermi_level_per_eV_per_atom": 0.41, "unenhanced_sommerfeld_coefficient_mJ_per_K2_per_mol_of_atoms": 0.97, "density_g_per_cm3": 7.26, "volume_Å3_per_atom": 18.95, "magnetic_order": "none", "dimensions_of_bonding": 3, "is_polar": false, "nearest_neighbours_Å": {"Mg–Ag": 2.91, "Zr–Ag": 2.91}, "neighbours": {"Mg": "8 Ag at 2.91 Å and 6 Zr at 3.36 Å", "Zr": "8 Ag at 2.91 Å and 6 Mg at 3.36 Å", "Ag": "4 Mg at 2.91 Å, 4 Zr at 2.91 Å and 6 Ag at 3.36 Å"}, "lowest_mixture_of_other_formulas": [{"formula": "MgAg", "space_group": "Pm-3m", "share_of_atoms": 0.5, "formation_energy_eV_per_atom": -0.211, "structure_is_from": "the Materials Project"}, {"formula": "ZrAg", "space_group": "P4/nmm", "share_of_atoms": 0.5, "formation_energy_eV_per_atom": -0.123, "structure_is_from": "the Materials Project"}], "energy_above_that_mixture_meV_per_atom": 37}, "structure": {"cell": {"a": 6.718}, "sites": [["Mg", "4a", 0, 0, 0], ["Zr", "4b", 0.5, 0.5, 0.5], ["Ag", "8c", 0.25, 0.25, 0.25]], "relaxed_in": "r²SCAN", "before_relaxation": {"source": "a calculated one from the Alexandria database", "space_group": "Fm-3m", "cell": {"a": 6.766}, "sites": [["Mg", "4a", 0, 0, 0], ["Zr", "4b", 0.5, 0.5, 0.5], ["Ag", "8c", 0.25, 0.25, 0.25]]}}, "notes_on_the_results": {"notes": ["The relaxed crystal is itself among the listed phases, one built by analogy with a form of MgZrAu₂.", "No lower state came from starting with parallel or opposed spins."]}, "run_times": {"relaxation_and_ground_state": ["The learned potential PET-MAD, first guess at the structure, which DFT may not use (4 atoms): 18 s on 4 vCPUs (AMD EPYC).", "r²SCAN single point, 8 runs: from 5 s (4 atoms, 432 k-points, spin-polarised, light settings) to 15 s (8 atoms, 256 k-points, spin-polarised, light settings) on 4 vCPUs (AMD EPYC), summing to 60 s.", "r²SCAN relaxation, 2 runs (4 atoms, 4 steps): 7 s (8×8×8 k-mesh) and 15 s (14×14×14 k-mesh) on 4 vCPUs (AMD EPYC).", "r²SCAN single point with band energies (4 atoms, 8×8×8 k-mesh, bands at 108 k-points): 8 s on 4 vCPUs (AMD EPYC).", "Together these used 7.2 vCPU-minutes."]}}